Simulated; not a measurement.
{"property": "migration barrier of a dopant or an impurity", "host": "SiO2", "host_structure": "α-quartz", "guest": "Hf", "defect": "interstitial Hf", "charge": 2, "unpaired_electrons": 0, "choice_of_charge": "A rough first look in r²SCAN tried the charges +4, +3 and +2. This one was taken as the lowest of those over part of the gap. It needn't be the stable one at a given Fermi level.", "definition": "The highest point of the lowest path that was found on which the guest can travel without end in at least one direction, counted from the defect's lowest form (a form is a relaxed local minimum), at a fixed charge and spin. As for diffusion in equilibrium, the path needn't pass through that form, though a guest that starts there has to get out of it first. The guest may take a host atom's site while that atom stays beside it (within 3.3 Å for the lowest form, unless the path has a lower one, and about 4.7 Å on the way, or 0.3 Å more in the larger cell). It leaves out the energy to form the defect, and any trapping at others.", "method": "Plane-wave PAW DFT in our DFT code, on the host's r²SCAN lattice, with the supercell fixed and all atoms free. Forms were relaxed from many starts and joined by climbing-image elastic bands, in r²SCAN at 420 eV, in 72 sites with one mean-value k-point. The search then went on from its low forms and hops in 243 sites with the Γ point. In all it took 236 relaxations and 288 bands in r²SCAN. r²SCAN's barrier is from single points on the deciding structures, at 520 eV with one mean-value k-point. HSE06's adds to each of those the change from r²SCAN to HSE06 in the 72-site cell, where both relaxed the forms and the bands. HSE06 had no search of its own. The barrier has no spin polarisation. Single points at 420 eV, with the searches' k-points, then tested the lowest form and the highest saddle against r²SCAN's triplet and, if that lay under 2.5 eV above, against a start with opposite spins. Warnings about magnetism can come from those. A charged cell has a uniform background, and no correction, which would nearly cancel in a barrier. There is no zero-point, thermal, spin–orbit or added dispersion term.", "known_errors": "Against measured barriers of interstitials, r²SCAN missed 13 in covalent semiconductors, mostly silicon, by 0.11 eV on average (at worst 0.75 too low); 5 of H, Li and He in TiO₂, SnO₂ and In₂O₃ by 0.42 eV on average (at worst 1.15 too low); and 10 loosely measured ones, most in nitrides, by 0.43 eV on average (at worst 1.15 too low). HSE06 did about as well. None was of a halogen or in HfO₂, ZrO₂ or Al₂O₃, and a measured barrier can include trapping or be along a harder direction. The search can miss a lower form or path. A second one, with other random starts and twice the effort, moved 3 of 97 barriers by over 0.1 eV. VASP, on the same structures, came within 0.02 eV of 18 r²SCAN barriers of closed-shell defects in hosts with a gap, on average, and 0.11 at worst.", "doubts": ["Some of these results are doubtful; see the notes after them."], "migration_barrier_eV": {"r2SCAN": 1.51, "HSE06": 1.46}, "r2SCAN_barrier_is_for_travel": "along [0 0 1]", "directions": {"about": "These are r²SCAN's as relaxed, and those by extent count from form A. Directions and planes are in the conventional cell, and stand for their equivalents, which together may span more dimensions than one path does. All but the lowest had a lighter search, and so are upper bounds.", "r2SCAN_barriers_by_extent_of_travel_eV": {"along [0 0 1]": 1.51, "in all three dimensions": 2.45}}, "path": {"about": "Structures and energies here are r²SCAN's as relaxed, before the final single points, and energies count from form A. A letter stands for all of a form's copies by symmetry, and a hop may be taken either way. Up to five of the lowest forms are listed, with those on the path. Other atoms than those named may lie well off their sites.", "forms": {"A": {"r2SCAN_energy_eV": 0.0, "is": "Hf between the sites. Nearest to the guest are 5 O at 1.86 to 2.24 Å."}, "B": {"r2SCAN_energy_eV": 0.1, "is": "Hf between the sites. Nearest to the guest are 5 O at 1.86 to 2.26 Å."}, "C": {"r2SCAN_energy_eV": 0.27, "is": "Hf between the sites. Nearest to the guest are 5 O at 1.86 to 2.24 Å."}, "D": {"r2SCAN_energy_eV": 0.32, "is": "Hf between the sites. Nearest to the guest are 2 O at 1.88 to 1.96 Å and 2 O at 2.32 to 2.34 Å."}, "E": {"r2SCAN_energy_eV": 0.34, "is": "Hf between the sites. Nearest to the guest are 4 O at 1.84 to 2.28 Å."}, "F": {"r2SCAN_energy_eV": 0.57, "is": "Hf between the sites. Nearest to the guest are 1 O at 1.89 Å and 4 O at 2.10 to 2.29 Å."}, "G": {"r2SCAN_energy_eV": 1.46, "is": "Hf between the sites. Nearest to the guest are 4 O at 2.10 to 2.16 Å."}}, "hops": [{"hop": 1, "between": ["A", "F"], "largest_moves": "O by 1.2 Å, Si by 1.2 Å and Hf by 0.6 Å", "r2SCAN_energies_along_it_eV": [0.0, 0.07, 0.5, 1.03, 1.31, 0.93, 0.77, 0.66, 0.62, 0.63, 0.57]}, {"hop": 2, "between": ["G", "F"], "largest_moves": "Hf by 1.3 Å and O by 1.1 Å", "r2SCAN_energies_along_it_eV": [1.46, 1.51, 1.35, 0.93, 0.77, 0.81, 0.69, 0.62, 0.63, 0.57], "is_the_highest": true}, {"hop": 3, "between": ["C", "A"], "largest_moves": "Hf by 1.8 Å", "r2SCAN_energies_along_it_eV": [0.27, 0.28, 0.39, 0.52, 0.89, 1.18, 0.75, 0.24, 0.04, 0.0]}, {"hop": 4, "between": ["A", "C"], "largest_moves": "Si by 2.0 Å", "r2SCAN_energies_along_it_eV": [0.0, 0.11, 0.33, 0.46, 0.39, 0.35, 0.31, 0.27]}], "a_sequence_of_hops_that_repeats": [1, 2, 2, 1, 3, 4], "at_the_highest_saddle": "Nearest to the guest are 4 O at 2.11 to 2.20 Å and 1 O at 2.43 Å."}, "r2SCAN_as_relaxed_by_sites_in_the_supercell_eV": {"72": 1.51, "243": 1.51, "72, for the larger cell's form and saddle": 1.53}, "structures": {"about": "The cells are the host's r²SCAN ones. The atoms are those within 4.5 Å of the guest, in Å from it, as r²SCAN relaxed them. The saddle needn't lie beside the lowest form.", "space_group": "P3_221 (154)", "conventional_cell_ang": [[4.921, 0.0, 0.0], [-2.46, 4.262, 0.0], [0.0, 0.0, 5.416]], "supercell_ang": [[-7.381, 12.785, 0.0], [-7.381, -12.785, 0.0], [0.0, 8.523, 16.249]], "lowest_form": ["Hf 0.00 0.00 0.00", "O 0.69 0.57 -1.63", "O -2.00 -0.05 -0.17", "O -0.57 1.96 0.38", "O 1.52 0.35 1.53", "O 1.45 -1.70 0.25", "O -1.38 -1.38 1.84", "Si 2.64 -0.78 0.98", "O 0.23 -2.40 -1.82", "Si -2.36 1.87 -0.27", "Si -2.76 -0.90 1.05", "Si 1.38 -3.00 -0.86", "O -2.16 1.87 -1.92", "Si 1.54 1.40 -2.76", "O 3.50 -0.15 -0.18", "Si 0.12 3.38 0.97", "Si 1.50 1.48 2.82", "O 1.13 2.87 2.12", "O -1.65 -1.40 -3.26", "O 0.38 0.96 3.83", "O 2.96 1.69 -2.06", "Si -1.15 -2.79 -2.62", "Si -0.99 -2.76 2.71", "O -3.65 0.12 1.88", "O 0.90 4.01 -0.27", "O -3.57 -2.11 0.42", "O -2.14 -3.31 -1.46", "O 0.47 -2.51 3.34", "O -2.06 1.68 3.30", "Si 3.99 1.25 -0.89", "O 3.39 -1.48 2.16", "O 0.83 2.77 -3.20", "O -0.98 -3.94 1.62", "O 1.63 0.44 -4.04", "O 0.96 -4.32 -0.09", "O 2.81 -3.16 -1.53"], "highest_saddle": ["Hf 0.00 0.00 0.00", "O 1.44 -1.33 0.78", "O 0.16 -1.67 -1.31", "O -0.06 1.90 -1.04", "O -1.85 1.11 0.40", "O 1.12 0.98 1.93", "Si 2.36 0.01 1.37", "Si 1.34 -2.51 -0.40", "Si -1.51 2.49 -0.44", "O -1.66 -0.50 2.42", "Si -2.78 0.14 1.42", "Si -1.29 -1.97 -2.20", "O -1.72 -0.51 -2.74", "Si 1.14 2.32 -2.17", "O 3.44 0.65 0.38", "O 1.17 1.12 -3.24", "O -2.32 -2.55 -1.13", "O -3.58 -0.95 0.59", "O -1.13 -3.00 1.97", "O 2.52 2.47 -1.39", "O 0.71 -3.81 0.22", "Si -1.24 -1.91 3.16", "O -1.35 3.64 0.61", "O 2.69 -2.65 -1.19", "Si 1.11 2.18 3.13", "O -2.44 2.78 -1.67", "O 3.12 -0.57 2.65", "O 0.20 -1.68 3.83", "O 3.07 -0.58 -2.79", "Si 3.70 2.08 -0.35", "O 0.59 3.51 2.40", "Si -3.75 -2.18 -0.46", "O -3.78 1.13 2.17"]}, "notes_on_the_results": {"doubts": ["The lowest form's or the saddle's largest moves, in the smaller cell and then in HSE06, add up to over 0.8 Å, so HSE06's value is less sure.", "At the highest saddle the closed shell isn't the lowest electronic state. With opposite spins free to part, and no net moment, a single point is lower in r²SCAN by 0.16 eV; in HSE06, on r²SCAN's structure in the smaller cell, by 0.04 eV; in HSE06, at its own highest saddle in the smaller cell, by 0.03 eV. The barrier as calculated is the closed shell's, and so may be too high, though another hop, which wasn't tested, could limit its fall."]}, "warnings_in_any_run_including_those_set_aside": {"cutoff_below_recommended": "The cutoff of 420 eV is below the recommended 500 eV.", "changed_orbitals": "An atom's p, d or f electrons moved to other orbitals or atoms between two SCF runs.", "neb_electronic_states": "The barrier may be based on energies from two different electronic states.", "neb_end_point": "The last end point is at least 0.402 eV higher than another geometry on the same side of the energy maximum, so the barrier from this end point is underestimated.", "barrier_in_doubt": "The path is highest at an end point, so it has no barrier, to the accuracy of force_tolerance.", "lost_moment": "An atom or the cell lost its initial magnetic moment."}, "run_times": ["a first look at one charge, with several r²SCAN relaxations side by side, in our DFT code (73 atoms): 416 s on 16 vCPUs (AMD EPYC).", "a stretch of the search, which is many r²SCAN relaxations and elastic bands, in our DFT code, 7 runs (73 to 244 atoms): 1,031 to 6,457 s each on 16 vCPUs (AMD EPYC).", "r²SCAN single point, in our DFT code, 2 runs (73 atoms): 11 to 14 s each on 16 vCPUs (AMD EPYC).", "r²SCAN single point, at the higher cutoff and on the finer mesh, in our DFT code, 3 runs (244 atoms): 43 to 71 s each on 16 vCPUs (AMD EPYC).", "relaxations in r²SCAN and then in HSE06, in our DFT code, 2 runs (73 atoms): 58 to 63 s each on 16 vCPUs (AMD EPYC).", "elastic bands in r²SCAN and then in HSE06, with their ends' relaxations, in our DFT code (73 atoms): 736 s on 16 vCPUs (AMD EPYC).", "HSE06 single point, in our DFT code (73 atoms): 39 s on 16 vCPUs (AMD EPYC).", "r²SCAN single points that test a closed shell against spin-polarised states, in our DFT code (244 atoms): 171 s on 16 vCPUs (AMD EPYC).", "r²SCAN and HSE06 single points that test a closed shell against spin-polarised states, in our DFT code, 2 runs (73 atoms): 149 to 164 s each on 16 vCPUs (AMD EPYC)."]}